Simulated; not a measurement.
{"formula": "BAs", "space_group": "F-43m", "property": "a dopant's or impurity's charge states, levels and formation energy", "of": {"defect": "interstitial Ti"}, "series": ["Guests between the atoms in BAs (F-43m)", "Ti between the atoms in different crystals"], "results": {"r²SCAN": {"method": {"name": "r²SCAN supercell at one k-point, searched from several starting structures in PBEsol, corrected for its size, and set against HSE06's band edges, with the energies of the states that are stable or nearly so from a larger supercell of 128 atoms at four k-points", "program": "VASP 6.6.1 for the supercells and the alignment of the band edges, and our DFT code for the host's permittivities, gap in HSE06 and competing phases, with our own scripts for the search, the relaxations and the size correction", "known_error": "As it's run here, against 10 measured levels of interstitials (all in Si or Ge), this method was 0.08 eV off on average, or 7% of the gap (18% at worst), where guessing mid-gap is 27% off. Any that it didn't find in the gap (2) count as at its edge. That passed our mark. The tests of the method as it's run here weren't blind: the calculation, and our rules for which values count, were refined after results on those cases had been seen, though nothing was fitted to them. Formation energies were checked only for 8 interstitial 3d metals in Si, and were 0.43 eV (16%) from measured ones on average, and mostly too low.", "formation_energies": "They are VASP's, all lowered by 0.11 eV, which is our DFT code's difference from it on single points at a charge of +1, each with its own elements. That is because VASP's PAW files here are lighter."}, "values": {"host_band_gap_in_HSE06_eV": 1.83, "stable_charges": [2, 1, 0, -1], "transition_levels": [{"charges": "+2/+1", "above_valence_band_eV": 0.29, "below_conduction_band_eV": 1.54}, {"charges": "+1/0", "above_valence_band_eV": 1.24, "below_conduction_band_eV": 0.58}, {"charges": "0/-1", "above_valence_band_eV": 1.62, "below_conduction_band_eV": 0.21}], "formation_energy_with_fermi_level_at_valence_band_top_eV": {"+3": 5.8, "+2": 5.37, "+1": 5.65, "0": 6.9, "-1": 8.51, "-2": 10.89}, "formation_energy_with_fermi_level_in_mid_gap_eV": 6.57, "growth_for_these_energies": {"favours_the_defect": "most", "chemical_potentials_from_elements_at_0_K_eV": {"Ti": -2.88}, "in_equilibrium_with": ["the phases into which the crystal would decompose, in its place", "elemental As", "solid B₆As from the Materials Project", "solid TiB₂ from the Materials Project"]}, "unpaired_electrons": {"+2": 2, "+1": null, "0": null, "-1": 1}}, "bader_charges": {"method": "Bader's partition of r²SCAN's density in our DFT code, on VASP's structures and spins, in units of e. They are usually much smaller than formal charges.", "by_the_cell's_charge": {"+2": {"guest": 1.27, "nearest_neighbours": [{"element": "B", "count": 4, "mean_charge": -0.09, "in_the_perfect_crystal": 0.21}, {"element": "As", "count": 6, "mean_charge": -0.27, "in_the_perfect_crystal": -0.21}]}, "+1": {"guest": 1.16, "nearest_neighbours": [{"element": "B", "count": 4, "mean_charge": -0.05, "in_the_perfect_crystal": 0.21}, {"element": "As", "count": 6, "mean_charge": -0.29, "in_the_perfect_crystal": -0.21}]}, "0": {"guest": 1.1, "nearest_neighbours": [{"element": "B", "count": 4, "mean_charge": -0.07, "in_the_perfect_crystal": 0.21}, {"element": "As", "count": 2, "mean_charge": -0.28, "in_the_perfect_crystal": -0.21}]}, "−1": {"guest": 1.02, "nearest_neighbours": [{"element": "B", "count": 4, "mean_charge": -0.06, "in_the_perfect_crystal": 0.21}, {"element": "As", "count": 6, "mean_charge": -0.32, "in_the_perfect_crystal": -0.21}]}}}, "second_code": {"method": "Our DFT code repeated the stable states in r²SCAN as single points on VASP's structures and spins, with its own PAW files and its own energies of the elements. It then searched each for a lower electronic state, with the spin free and the atoms held. The structures, the band edges, any change in a larger supercell and any hydrogen-like estimate are taken from the first calculation, so those aren't checked.", "levels_above_valence_band": {"(+2/+1)": {"VASP_eV": 0.29, "dft_eV": 0.3, "difference_as_percent_of_the_gap": 0.4}, "(+1/0)": {"VASP_eV": 1.24, "dft_eV": 1.25, "difference_as_percent_of_the_gap": 0.4}, "(0/−1)": {"VASP_eV": 1.62, "dft_eV": 1.61, "difference_as_percent_of_the_gap": -0.2}}, "formation_energy_from_the_elements_in_mid_gap": {"VASP_eV": 3.8, "dft_eV": 3.69, "difference_as_percent": -3.0}, "search_by_charge": {"+2": "It found no state more than 0.05 eV lower.", "+1": "It found no state more than 0.05 eV lower.", "0": "It found no state more than 0.05 eV lower.", "−1": "It found no state more than 0.05 eV lower."}}, "g0w0": {"method": "Our DFT code ran G₀W₀ from r²SCAN, without spin–orbit coupling, on the host's own cell, with a k-mesh of 5×5×5, and on the defect's closed shells, with the supercell's 54 sites and one k-point. A closed shell's quasiparticle gives the level with the atoms held, and our own code corrects that for the cell's size, taking its charge as a point. VASP's energy of the relaxation that follows is added where an electron leaves, and subtracted where one arrives. A level that takes several electrons at once is the mean of its steps. These levels weren't converged in the cell's size or checked against measurements, and a d or f level can depend strongly on the functional from which G₀W₀ starts.", "host's_gap_eV": 2.01, "levels": {"(0/−1)": {"r²SCAN's_level_as_percent_of_HSE06's_gap": 88, "G₀W₀'s_level_above_its_valence_band_eV": 1.72, "as_percent_of_its_gap": 85, "steps": [{"from_charge": 0, "to_charge": -1, "G₀W₀'s_level_with_the_atoms_held_eV": 1.96, "r²SCAN's_relaxation_energy_eV": 0.07, "change_in_a_larger_supercell_eV": -0.17}]}}}}, "HSE06": {"method": {"name": "HSE06 supercell at one k-point, with the atoms relaxed from where r²SCAN left them after a search in PBEsol, and corrected for its size, with r²SCAN's changes of energy in a larger supercell of 128 atoms at four k-points", "program": "Our DFT code, after the semilocal runs in VASP 6.6.1, with our own scripts for the search, the relaxations and the size correction", "known_error": "As it's run here, against 9 measured levels of interstitials (all in Si or Ge), this method was 0.13 eV off on average, or 12% of the gap (28% at worst), where guessing mid-gap is 26% off. Any that it didn't find in the gap (2) count as at its edge. That missed our pass mark, since it lacked over a fifth of the levels. It gave no value for 1 more. The tests of the method as it's run here weren't blind: the calculation, and our rules for which values count, were refined after results on those cases had been seen, though nothing was fitted to them."}, "values": {"host_band_gap_eV": 1.83, "stable_charges": [2, 1, 0, -1], "transition_levels": [{"charges": "+2/+1", "above_valence_band_eV": 0.26, "below_conduction_band_eV": 1.57}, {"charges": "+1/0", "above_valence_band_eV": 1.3, "below_conduction_band_eV": 0.53}, {"charges": "0/-1", "above_valence_band_eV": 1.67, "below_conduction_band_eV": 0.16}], "capture_of_a_carrier": {"check_of_the_relaxation_energy": {"method": "r²SCAN in VASP, on its own structures, corrected for each cell's size", "in_the_first_supercell_at_one_k_point_eV": 0.08, "in_128_atoms_with_four_k_points_eV": 0.08}, "charge_before": 2, "captures": "electron", "zero_phonon_line_eV": 1.57, "relaxation_energy_eV": 0.06, "mean_phonon_energy_meV": null, "huang_rhys_factor": null, "classical_barrier_to_nonradiative_capture_eV": null, "emission_peak_if_radiative_eV": 1.51, "emission_width_at_300_K_eV": 0.13}}}, "DD-RSH-CAM": {"method": {"name": "DD-RSH-CAM supercell at one k-point, with the atoms relaxed from where r²SCAN left them after a search in PBEsol, and corrected for its size, with r²SCAN's changes of energy in a larger supercell of 128 atoms at four k-points", "program": "Our DFT code, after the semilocal runs in VASP 6.6.1, with our own scripts for the search, the relaxations and the size correction", "known_error": "As it's run here, against 9 measured levels of interstitials (all in Si or Ge), this method was 0.23 eV off on average, or 20% of the gap (54% at worst), and mostly too high, where guessing mid-gap is 26% off. Any that it didn't find in the gap (2) count as at its edge. That missed our pass mark, since it lacked over a fifth of the levels. It gave no value for 1 more. The tests of the method as it's run here weren't blind: the calculation, and our rules for which values count, were refined after results on those cases had been seen, though nothing was fitted to them."}, "values": {"host_band_gap_eV": 1.79, "stable_charges": [2, 1, 0, -1], "transition_levels": [{"charges": "+2/+1", "above_valence_band_eV": 0.27, "below_conduction_band_eV": 1.52}, {"charges": "+1/0", "above_valence_band_eV": 1.3, "below_conduction_band_eV": 0.5}, {"charges": "0/-1", "above_valence_band_eV": 1.61, "below_conduction_band_eV": 0.18}], "capture_of_a_carrier": {"check_of_the_relaxation_energy": {"method": "r²SCAN in VASP, on its own structures, corrected for each cell's size", "in_the_first_supercell_at_one_k_point_eV": 0.08, "in_128_atoms_with_four_k_points_eV": 0.08}, "charge_before": 2, "captures": "electron", "zero_phonon_line_eV": 1.52, "relaxation_energy_eV": 0.06, "mean_phonon_energy_meV": null, "huang_rhys_factor": null, "classical_barrier_to_nonradiative_capture_eV": null, "emission_peak_if_radiative_eV": 1.46, "emission_width_at_300_K_eV": 0.13}}}}, "formation_energy_from_the_elements_in_mid_gap": {"about": "The guest comes from its element at 0 K, and any atom that it replaces returns to its own, so no compound limits their chemical potentials. The Fermi level is in the middle of HSE06's gap, and each method has its own lowest charge there. The elements have r²SCAN's structures and magnetic orders in each method, but for weak moments and moves worth under 0.05 eV, and any change that r²SCAN found in a larger supercell is added in each. Unless it's noted otherwise, the r²SCAN and rev-vdW-DF2 values are VASP's, shifted by our DFT code's difference from it on single points in r²SCAN. The HSE06 value comes from the same code and supercells as its levels, with no dispersion forces. The rev-vdW-DF2 value comes from single points in VASP on r²SCAN's structures and spins, at each charge within 0.5 eV of the lowest in r²SCAN. HSE06's and rev-vdW-DF2's formation energies haven't been checked against measurements. HSE06's value rests on elemental Ti, and a hybrid is poorly suited to a metal with partly filled d bands.", "r²SCAN": {"program": "VASP, shifted towards our DFT code", "charge": 1, "energy_eV": 3.69}, "HSE06": {"program": "our DFT code", "charge": 1, "energy_eV": 3.52, "by_charge_with_fermi_level_at_valence_band_top_eV": {"+2": 2.35, "+1": 2.61, "0": 3.91, "−1": 5.58}}, "rev-vdW-DF2": {"program": "VASP, shifted towards our DFT code", "charge": 1, "energy_eV": 3.75}, "agreement": {"on_the_sign": "they agree", "spread_eV": 0.23, "spread_as_percent_of_the_mean_size": 6}}, "explaining_quantities": {"about": "These are for the first supercell, and the charges that came out stable, except those whose energy is only an estimate. Each functional relaxes from the last one's structure, and stops once it's predicted to gain under 8 meV more (16 in r²SCAN, after its first step), so distances may be a few hundredths of an Å off its own minimum, or still the last one's. One k-point can split bonds that should be equal, by as much as 6% for a soft centre in a narrow gap, and so a splitting of that size doesn't show a real distortion. A guest's move off its site may be false too. Orbitals are Kohn–Sham ones at the supercell's one k-point, which misses the band edges, and count from that functional's own valence-band top with no correction for the cell's charge, so they aren't transition levels. The nearest atoms needn't all be bonded.", "host_band_edges_on_r²SCAN's_structure_with_the_mean_potentials_aligned": {"r²SCAN": {"valence_band_top_eV": 0.0, "conduction_band_bottom_eV": 1.37}, "HSE06": {"valence_band_top_eV": -0.3, "conduction_band_bottom_eV": 1.52}}, "host_static_permittivity_in_r²SCAN_principal_values": [9.4, 9.4, 9.4], "r²SCAN": {"moments_and_shares": "within VASP's atomic spheres", "by_charge": {"+2": {"no_atom_moved_in_this_functional": true, "nearest_atoms_Å": {"B": [2.12, 2.12, 2.16, 2.16], "As": [2.5, 2.53, 2.53, 2.53, 2.53, 2.55]}, "largest_move_of_a_host_atom_Å": 0.16, "the_cell's_moment_μB": 2, "moment_on_the_guest_μB": 0.99, "highest_filled_orbital": {"eV": 0.19, "percent_on_the_guest": 49}, "lowest_empty_orbital": {"eV": 0.69, "percent_on_the_guest": 47}}, "+1": {"is_settled": false, "no_atom_moved_in_this_functional": true, "nearest_atoms_Å": {"B": [2.14, 2.14, 2.15, 2.15], "As": [2.52, 2.52, 2.52, 2.52, 2.52, 2.53]}, "largest_move_of_a_host_atom_Å": 0.14, "the_cell's_moment_μB": 3, "moment_on_the_guest_μB": 1.33, "highest_filled_orbital": {"eV": 0.58, "percent_on_the_guest": 46}, "lowest_empty_orbital": {"eV": 1.2, "percent_on_the_guest": 43}}, "0": {"is_settled": false, "no_atom_moved_in_this_functional": true, "nearest_atoms_Å": {"B": [2.06, 2.06, 2.22, 2.23], "As": [2.45, 2.51, 2.52, 2.52, 2.53, 2.56]}, "largest_move_of_a_host_atom_Å": 0.18, "the_cell's_moment_μB": 0, "highest_filled_orbital": {"eV": 0.85, "percent_on_the_guest": 44}, "lowest_empty_orbital": {"eV": 1.37, "percent_on_the_guest": 42}}, "-1": {"no_atom_moved_in_this_functional": true, "nearest_atoms_Å": {"B": [2.07, 2.07, 2.19, 2.2], "As": [2.49, 2.51, 2.52, 2.52, 2.52, 2.53]}, "largest_move_of_a_host_atom_Å": 0.16, "the_cell's_moment_μB": 1, "moment_on_the_guest_μB": 0.39, "highest_filled_orbital": {"eV": 1.22, "percent_on_the_guest": 44}, "lowest_empty_orbital": {"eV": 1.66, "percent_on_the_guest": 34}}}}, "HSE06": {"moments_and_shares": "Hirshfeld's and Voronoi's, in our DFT code", "by_charge": {"+2": {"nearest_atoms_Å": {"B": [2.13, 2.13, 2.17, 2.17], "As": [2.5, 2.52, 2.53, 2.53, 2.53, 2.54]}, "largest_move_of_a_host_atom_Å": 0.15, "the_cell's_moment_μB": 2, "moment_on_the_guest_μB": 0.99, "highest_filled_orbital": {"eV": 0.08, "percent_on_the_guest": 33}, "lowest_empty_orbital": {"eV": 1.25, "percent_on_the_guest": 30}}, "+1": {"no_atom_moved_in_this_functional": true, "nearest_atoms_Å": {"B": [2.14, 2.14, 2.15, 2.15], "As": [2.52, 2.52, 2.52, 2.52, 2.52, 2.53]}, "largest_move_of_a_host_atom_Å": 0.14, "the_cell's_moment_μB": 3, "moment_on_the_guest_μB": 1.3, "highest_filled_orbital": {"eV": 0.58, "percent_on_the_guest": 31}, "lowest_empty_orbital": {"eV": 1.8, "percent_on_the_guest": 20}}, "0": {"nearest_atoms_Å": {"B": [2.05, 2.05, 2.22, 2.24], "As": [2.45, 2.51, 2.52, 2.53, 2.53, 2.55]}, "largest_move_of_a_host_atom_Å": 0.18, "the_cell's_moment_μB": 0, "highest_filled_orbital": {"eV": 0.89, "percent_on_the_guest": 26}, "lowest_empty_orbital": {"eV": 1.98, "percent_on_the_guest": 22}}, "-1": {"nearest_atoms_Å": {"B": [2.06, 2.06, 2.19, 2.2], "As": [2.5, 2.51, 2.51, 2.51, 2.52, 2.52]}, "largest_move_of_a_host_atom_Å": 0.16, "the_cell's_moment_μB": 1, "moment_on_the_guest_μB": 0.38, "highest_filled_orbital": {"eV": 1.3, "percent_on_the_guest": 27}, "lowest_empty_orbital": {"eV": 2.21, "percent_on_the_guest": 15}}}}, "DD-RSH-CAM": {"moments_and_shares": "Hirshfeld's and Voronoi's, in our DFT code", "by_charge": {"+2": {"nearest_atoms_Å": {"B": [2.13, 2.13, 2.17, 2.17], "As": [2.5, 2.52, 2.53, 2.53, 2.53, 2.54]}, "largest_move_of_a_host_atom_Å": 0.15, "the_cell's_moment_μB": 2, "moment_on_the_guest_μB": 0.99, "highest_filled_orbital": {"eV": 0.0, "percent_on_the_guest": 31}, "lowest_empty_orbital": {"eV": 1.33, "percent_on_the_guest": 27}}, "+1": {"no_atom_moved_in_this_functional": true, "nearest_atoms_Å": {"B": [2.14, 2.14, 2.15, 2.15], "As": [2.52, 2.52, 2.52, 2.52, 2.52, 2.53]}, "largest_move_of_a_host_atom_Å": 0.14, "the_cell's_moment_μB": 3, "moment_on_the_guest_μB": 1.29, "highest_filled_orbital": {"eV": 0.51, "percent_on_the_guest": 29}, "lowest_empty_orbital": {"eV": 1.82, "percent_on_the_guest": 18}}, "0": {"nearest_atoms_Å": {"B": [2.05, 2.05, 2.22, 2.24], "As": [2.45, 2.51, 2.52, 2.53, 2.53, 2.55]}, "largest_move_of_a_host_atom_Å": 0.18, "the_cell's_moment_μB": 0, "highest_filled_orbital": {"eV": 0.82, "percent_on_the_guest": 25}, "lowest_empty_orbital": {"eV": 1.98, "percent_on_the_guest": 20}}, "-1": {"nearest_atoms_Å": {"B": [2.06, 2.06, 2.18, 2.2], "As": [2.5, 2.51, 2.51, 2.51, 2.52, 2.52]}, "largest_move_of_a_host_atom_Å": 0.16, "the_cell's_moment_μB": 1, "moment_on_the_guest_μB": 0.38, "highest_filled_orbital": {"eV": 1.18, "percent_on_the_guest": 26}, "lowest_empty_orbital": {"eV": 2.18, "percent_on_the_guest": 14}}}}}, "structure": {"host": {"relaxed_in": "r²SCAN", "relaxed_by": "our DFT code", "cell": {"a": 4.784}, "sites": [["B", "4a", 0, 0, 0], ["As", "4c", 0.25, 0.25, 0.25]], "starting_structure": "a measured one from the Crystallography Open Database"}, "defect_in_r²SCAN": {"supercell_vectors_Å": [[-7.177, 0.0, 7.177], [0.0, 7.177, 7.177], [-7.177, 7.177, 0.0]], "the_16_nearest_atoms_from_the_guest_by_charge_Å": {"+2": [["B", -1.22, 1.21, -1.25], ["B", 1.22, -1.21, -1.25], ["B", -1.27, -1.26, 1.21], ["B", 1.27, 1.26, 1.21], ["As", 0.0, 0.0, 2.5], ["As", -0.02, -2.53, 0.01], ["As", 0.02, 2.53, 0.01], ["As", -2.53, -0.02, 0.01], ["As", 2.53, 0.02, 0.01], ["As", 0.0, 0.0, -2.55], ["B", 1.22, -1.21, 3.6], ["B", -1.22, 1.21, 3.6], ["B", -3.61, 1.22, 1.22], ["B", 1.22, -3.61, 1.22], ["B", -1.22, 3.61, 1.22], ["B", 1.22, 3.61, -1.21]], "+1, not settled": [["B", -1.23, 1.23, -1.24], ["B", 1.23, -1.23, -1.24], ["B", -1.24, -1.24, 1.24], ["B", 1.24, 1.24, 1.24], ["As", -2.52, 0.0, 0.0], ["As", 2.52, 0.0, 0.0], ["As", 0.0, -2.52, 0.0], ["As", 0.0, 0.0, -2.52], ["As", 0.0, 2.52, 0.0], ["As", 0.0, 0.0, 2.53], ["B", 1.21, 1.21, -3.6], ["B", -1.21, -1.21, -3.6], ["B", -3.61, -1.22, -1.2], ["B", 3.61, 1.21, -1.2], ["B", 1.22, 3.61, -1.2], ["B", -1.22, -3.61, -1.2]], "0, not settled": [["B", 1.18, -1.16, -1.22], ["B", -1.21, 1.14, -1.22], ["B", -1.32, -1.3, 1.22], ["B", 1.32, 1.31, 1.24], ["As", 0.01, 0.01, 2.45], ["As", 0.08, 2.51, 0.05], ["As", 2.52, 0.07, 0.04], ["As", -0.08, -2.52, 0.04], ["As", -2.53, -0.06, 0.03], ["As", -0.01, 0.0, -2.56], ["B", -1.2, 3.6, 1.22], ["B", 1.2, -1.2, 3.61], ["B", -1.21, 1.2, 3.61], ["B", 1.2, -3.6, 1.22], ["B", 1.22, 1.22, -3.6], ["B", 1.23, 3.61, -1.19]], "-1": [["B", 1.2, -1.17, -1.21], ["B", -1.21, 1.16, -1.21], ["B", -1.28, -1.27, 1.23], ["B", 1.28, 1.28, 1.25], ["As", 0.01, 0.01, 2.49], ["As", 0.06, 2.51, 0.04], ["As", -0.06, -2.52, 0.03], ["As", 2.52, 0.05, 0.03], ["As", -2.52, -0.04, 0.02], ["As", 0.0, 0.0, -2.53], ["B", 1.21, 1.21, -3.59], ["B", -1.21, -1.21, -3.59], ["B", -1.2, 3.6, 1.23], ["B", 1.22, 3.61, -1.18], ["B", -1.22, -3.61, -1.18], ["B", 1.2, -3.6, 1.23]]}}}, "notes": {"on all the methods": ["Charges from +4 to −2 were calculated, in a supercell of 54 atoms whose images lie 10.1 Å apart. There, at one mean-value k-point, away from Γ, VASP relaxed 74 defect structures with PBEsol, and then, with r²SCAN, the best at each charge that the defect held. A relaxation stops, often at its first step in the second functional, once it is predicted to gain under 4 meV more in the first or 8 meV in the second (16 after its first step), and that gain is counted. One that runs out of steps may have up to 50 meV left. The size correction (after Kumagai and Oba) uses a static permittivity of 9.4. Of the structures in PBEsol, 52 began from random places, at charges of +3, +2, +1, 0 and −1. Where PBEsol left other forms near the best there, the lowest few were relaxed in r²SCAN too. That stage found no clearly lower state that is counted.", "Only its likeliest places and some random ones were calculated, so a lower one may have been missed.", "A guest that takes a host atom's site, and leaves that atom between the others, can count as this defect too, but the search often misses such forms. The values aren't compared with those of the two as separate defects, which may cost less.", "Only the nearest neighbours are listed, so longer bonds may be left out.", "Every value leaves out spin–orbit coupling, which in r²SCAN narrows the host's gap by 0.07 eV (5%).", "The host was relaxed with its symmetry kept. On a coarser k-mesh that both codes took, VASP's gap with the supercell's PAW files differs from our DFT code's in HSE06 by +0.004 eV (+0.2%), and in DD-RSH-CAM by +0.047 eV (+2.6%). The conduction-band bottom is set by our DFT code's gap, so depths below it from VASP's cells would change by as much against VASP's own.", "DD-RSH-CAM's share of exact exchange comes from the electronic permittivity in r²SCAN, and wasn't made self-consistent. Fitted to the screening in the random-phase approximation on r²SCAN's bands, its inverse range is 1.37 Å⁻¹.", "The search can still miss a lower structure. In 91 settled defects of a random sample, twelve further random starting structures at each charge that they held lowered the least energy at some Fermi level by over 0.1 eV in 11, in r²SCAN's first supercell. The median of those falls was 0.4 eV (17% of the gap), and the largest 1.9 eV. Counting unstable charges too, 27 of 424 states fell by over 0.1 eV. This record's values include no such further random structures.", "To scale any error here, 0.1 eV is 5.5% of this crystal's gap in HSE06. The tests and other runs of ours that the methods' notes cite mostly used earlier builds of the programs."], "on r²SCAN": ["Aligned by the mean electrostatic potential, HSE06's valence-band top lies 0.30 eV below r²SCAN's, and its conduction-band bottom 0.15 eV above r²SCAN's, whose gap is 1.37 eV with the supercell's settings. Unless it is said below, a deep level stays put while those edges move, so its depth changes by that edge's shift.", "With r²SCAN, VASP also relaxed the states that are stable or nearly so in a larger supercell, of 128 atoms whose images lie 13.5 Å apart, and corrected them likewise. That changed their energies by −0.07 eV at +2, −0.15 eV at +1, −0.05 eV at 0 and −0.23 eV at −1. In that cell they and the perfect crystal were last relaxed with four k-points in place of one, which by itself changed their energies by up to 0.10 eV. The results include those changes, while the structures and the relaxation that follows a capture are the first cell's. Any other charge takes the change of the nearest one that was repeated. Counting from the valence-band top, the first cell alone gave (+2/+1) at 0.36 eV; (+1/0) at 1.15 eV; (0/−1) at 1.79 eV. A still larger cell might move (0/−1) and the formation energy by up to as much again, either way.", "At a charge of +2, with two unpaired electrons and 68% of the atoms' spin on one Ti, it has 4 B at 2.12 to 2.16 Å and 6 As at 2.50 to 2.55 Å. At a charge of +1, with three unpaired electrons and 63% of the atoms' spin on one Ti, it has 4 B at 2.14 Å and 6 As at 2.52 Å. At a charge of 0, it has 4 B at 2.06 to 2.23 Å and 2 As at 2.45 to 2.51 Å. At a charge of −1, with one unpaired electron and 55% of the atoms' spin on one Ti, it has 4 B at 2.07 to 2.20 Å and 6 As at 2.49 to 2.53 Å.", "These energies put the crystal 23 meV per atom above its competing phases of other formulas, which is within the functional's error, so it is taken as level with them, which narrows the chemical potentials' range or fixes them. From its element at 0 K, whatever else that would form, it costs 2.88 eV less.", "By the forces that set off that motion, the phonons' mean energy is 57 meV, and so the Huang–Rhys factor is 1.3. That makes the band 0.15 eV wide at half its height in the cold, and 0.17 eV at 300 K. The two states' parabolas cross 7.1 eV up, which is the classical barrier to capture without light. Any error in HSE06's gap passes into these energies. Stiff modes rule the phonons' mean energy, so the Huang–Rhys factor is a lower bound. This isn't the light of a transition within Ti's own d or f shells, which wasn't calculated. In our tests of an earlier version of this method in GaN, emission peaks were 0.15 to 0.9 eV too low, or 4 to 26% of its gap.", "Where Ti has a partly filled d or f shell, its levels are less sure, since r²SCAN misplaces such a shell. The spin isn't settled, since in the first supercell, with one unpaired electron the charge of +1 lies only about 0.10 eV higher than with three; and with two unpaired electrons the charge of 0 lies only about 0.07 eV higher than with none. That near the valence-band top, and at so high a charge, (+2/+1) may not lie in the gap at all, given the error of the correction for the cell's size.", "These numbers aren't settled, and are only for information. With the Fermi level at the valence-band top, the formation energy came out at 6.96 eV at a charge of +4.", "At a charge of +3, where it isn't stable, the last carriers may be the band's own, which only so small a cell holds near the defect. The size correction reaches 2.5 eV in the first supercell, so the energy at a charge of +3 is less sure. The level (+2/+1) lies inside r²SCAN's own valence band, and would leave the gap if it moved with that edge to HSE06's.", "The chemical potentials rest on energies at 0 K in r²SCAN, by our DFT code, of the elements, the host and any competing phases, each relaxed within its symmetry and searched for lower magnetic states in small cells. Those phases were picked from lists of known and predicted crystals by earlier calculations and learned potentials' estimates, so one may have been missed. Unmeasured cells that seem to be only the host with a little of the guest weren't counted."], "on HSE06": ["Our DFT code then relaxed the perfect cell and nine of the defect's structures in HSE06, on the same lattice. The perfect cell's atoms hardly moved. The valence-band top is the perfect cell's highest level, moved by HSE06's step from its k-point to the true top, and the gap of 1.8 eV is HSE06's by our DFT code.", "At each structure's end our DFT code searched for a lower electronic state, with the net spin free. The atoms were held in that search, so it can miss a state that is lower only once they have moved. For the states that count it found none more than 0.03 eV lower.", "With r²SCAN, VASP also relaxed the states that are stable or nearly so in a larger supercell, of 128 atoms whose images lie 13.5 Å apart, and corrected them likewise. That changed their energies by −0.07 eV at +2, −0.15 eV at +1, −0.05 eV at 0 and −0.23 eV at −1. In that cell they and the perfect crystal were last relaxed with four k-points in place of one, which by itself changed their energies by up to 0.10 eV. HSE06 wasn't run in that cell, and its energies at those charges are given the same changes. A still larger cell might move a level by up to as much again, either way. Any other charge takes the change of the nearest one that was repeated.", "As the Fermi level rises through the gap, the defect's charge goes from +2 to +1, then 0, then −1. (+2/+1) lies 0.26 eV above the valence-band top and 1.57 eV below the conduction-band bottom. (+1/0) lies 1.30 eV above the valence-band top and 0.53 eV below the conduction-band bottom. (0/−1) lies 1.67 eV above the valence-band top and 0.16 eV below the conduction-band bottom.", "Counting from the valence-band top, the study from r²SCAN's energies, in the same gap, has (+2/+1) at 0.29 eV; (+1/0) at 1.24 eV; (0/−1) at 1.62 eV.", "At a charge of +2, with two unpaired electrons and 49% of the atoms' spin on one Ti, it has 4 B at 2.13 to 2.17 Å and 6 As at 2.50 to 2.54 Å. At a charge of +1, with three unpaired electrons and 43% of the atoms' spin on one Ti, it has 4 B at 2.14 Å and 6 As at 2.52 Å. At a charge of 0, it has 4 B at 2.05 to 2.24 Å and 1 As at 2.45 Å. At a charge of −1, with one unpaired electron and 38% of the atoms' spin on one Ti, it has 4 B at 2.06 to 2.20 Å and 2 As at 2.50 Å.", "The defect's own relaxation in HSE06 gained 0.00 eV at +4, 0.01 eV at +3, 0.01 eV at +2, 0.00 eV at +1, 0.01 eV at 0, 0.01 eV at −1 and 0.01 eV at −2.", "At a charge of +2 the defect can capture an electron from the conduction-band bottom, which frees 1.57 eV. The atoms then move, by 0.7 amu^½ Å in mass-weighted distance, and give 0.06 eV to phonons, so the emission peaks at 1.51 eV. They relax too little within the cell for the phonons' energy to be told from noise, but by a classical estimate the band is 0.13 eV wide at half its height at 300 K. As it came, that energy is 50 meV, for a Huang–Rhys factor of 1.2, which is only for information. The two states' parabolas cross 9.1 eV up, which is the classical barrier to capture without light. Any error in HSE06's gap passes into these energies. This isn't the light of a transition within Ti's own d or f shells, which wasn't calculated. With so little relaxation the barrier can't be told from noise either. This hybrid's light, as it's calculated here, wasn't checked against measurement.", "Where Ti has a partly filled d or f shell, its levels are less sure, since its starting structures and spins come from semilocal functionals, and a hybrid too can misplace such a shell. That near the valence-band top, and at so high a charge, (+2/+1) may not lie in the gap at all, given the error of the correction for the cell's size."], "on DD-RSH-CAM": ["Our DFT code then relaxed the perfect cell and nine of the defect's structures in DD-RSH-CAM, on the same lattice. The perfect cell's atoms hardly moved. The valence-band top is the perfect cell's highest level, moved by DD-RSH-CAM's step from its k-point to the true top, and the gap of 1.8 eV is DD-RSH-CAM's by our DFT code. DD-RSH-CAM's share of exact exchange falls from 100% at short range to 11% at long range, which is the inverse of the crystal's electronic permittivity, and is half way between at 0.3 Å.", "At each structure's end our DFT code searched for a lower electronic state, with the net spin free. The atoms were held in that search, so it can miss a state that is lower only once they have moved. For the states that count it found none more than 0.03 eV lower.", "With r²SCAN, VASP also relaxed the states that are stable or nearly so in a larger supercell, of 128 atoms whose images lie 13.5 Å apart, and corrected them likewise. That changed their energies by −0.07 eV at +2, −0.15 eV at +1, −0.05 eV at 0 and −0.23 eV at −1. In that cell they and the perfect crystal were last relaxed with four k-points in place of one, which by itself changed their energies by up to 0.10 eV. DD-RSH-CAM wasn't run in that cell, and its energies at those charges are given the same changes. A still larger cell might move a level by up to as much again, either way. Any other charge takes the change of the nearest one that was repeated.", "As the Fermi level rises through the gap, the defect's charge goes from +2 to +1, then 0, then −1. (+2/+1) lies 0.27 eV above the valence-band top and 1.52 eV below the conduction-band bottom. (+1/0) lies 1.30 eV above the valence-band top and 0.50 eV below the conduction-band bottom. (0/−1) lies 1.61 eV above the valence-band top and 0.18 eV below the conduction-band bottom.", "Counting from the valence-band top, the study from r²SCAN's energies, in HSE06's gap of 1.8 eV, has (+2/+1) at 0.29 eV; (+1/0) at 1.24 eV; (0/−1) at 1.62 eV.", "At a charge of +2, with two unpaired electrons and 50% of the atoms' spin on one Ti, it has 4 B at 2.13 to 2.17 Å and 6 As at 2.50 to 2.54 Å. At a charge of +1, with three unpaired electrons and 43% of the atoms' spin on one Ti, it has 4 B at 2.14 Å and 6 As at 2.52 Å. At a charge of 0, it has 4 B at 2.05 to 2.24 Å and 1 As at 2.45 Å. At a charge of −1, with one unpaired electron and 38% of the atoms' spin on one Ti, it has 4 B at 2.06 to 2.20 Å and 4 As at 2.51 Å.", "The defect's own relaxation in DD-RSH-CAM gained 0.00 eV at +4, 0.01 eV at +3, 0.01 eV at +2, 0.00 eV at +1, 0.00 eV at 0, 0.00 eV at −1 and 0.00 eV at −2.", "At a charge of +2 the defect can capture an electron from the conduction-band bottom, which frees 1.52 eV. They relax too little within the cell for the phonons' energy to be told from noise, but by a classical estimate the band is 0.13 eV wide at half its height at 300 K. As it came, that energy is 50 meV, for a Huang–Rhys factor of 1.3, which is only for information. The two states' parabolas cross 8.5 eV up, which is the classical barrier to capture without light. Any error in DD-RSH-CAM's gap passes into these energies. This isn't the light of a transition within Ti's own d or f shells, which wasn't calculated. With so little relaxation the barrier can't be told from noise either. This hybrid's light, as it's calculated here, wasn't checked against measurement.", "Where Ti has a partly filled d or f shell, its levels are less sure, since its starting structures and spins come from semilocal functionals, and a hybrid too can misplace such a shell. That near the valence-band top, and at so high a charge, (+2/+1) may not lie in the gap at all, given the error of the correction for the cell's size."]}, "run_times": ["HSE06 single point, with a search for lower states, in our DFT code, 2 runs (54 to 55 atoms): 246 to 266 s each on 8 vCPUs (Intel Xeon).", "HSE06 relaxation, with a search for lower states, in our DFT code, 10 runs (54 to 55 atoms): 72 to 975 s each on 8 vCPUs (AMD EPYC, Intel Xeon).", "HSE06 band edges of the host in our DFT code (2 atoms): 5 s on 16 vCPUs (AMD EPYC).", "DD-RSH-CAM single point, with a search for lower states, in our DFT code, 2 runs (54 to 55 atoms): 127 to 179 s each on 8 vCPUs (AMD EPYC).", "DD-RSH-CAM relaxation, with a search for lower states, in our DFT code, 10 runs (54 to 55 atoms): 134 to 840 s each on 8 vCPUs (AMD EPYC, Intel Xeon).", "DD-RSH-CAM band edges of the host in our DFT code (2 atoms): 6 s on 16 vCPUs (AMD EPYC).", "HSE06 single point of a reference in our DFT code (2 atoms): 21 s on 8 vCPUs (AMD EPYC).", "r²SCAN single point, with a search for lower states, in our DFT code, 5 runs (54 to 55 atoms): 49 to 125 s each on 8 vCPUs (Intel Xeon).", "r²SCAN single point of a reference in our DFT code (2 atoms): 8 s on 8 vCPUs (AMD EPYC).", "G₀W₀ of the host in our DFT code (2 atoms): 21 s on 16 vCPUs (Intel Xeon).", "G₀W₀ of a doped supercell in our DFT code (55 atoms): 23 s on 16 vCPUs (AMD EPYC)."]}